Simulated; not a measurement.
{"formula": "Li7SbO6", "space_group": "R3", "property": "band gap under pressure", "method": {"name": "r²SCAN, from cells of slightly less and more volume with the shape and atoms relaxed, at 0 K", "program": "dft", "known_error": "In our tests of r²SCAN on nine mostly stiff crystals without moments, the gap's dE/d ln V was on average 1.0 eV from the measured one and its dE/dP 7 meV per GPa, though a soft crystal's error per GPa can be many times that."}, "notes": ["The slopes leave out spin–orbit coupling, which can change them.", "The remaining notes are on the crystal's structure and ground state.", "A real form can lie above another if it is made at high pressure or temperature. DFT can also misrank two forms, as r²SCAN puts rutile above anatase, and hcp Co above bcc.", "The gap in r²SCAN is typically 20 to 30% too narrow, by our tests."], "structure": {"cell": {"a": 5.535, "c": 14.513}, "sites": [["Li", "3a", 0, 0, 0], ["Li", "9b", 0.0058, 0.3906, 0.4609], ["Li", "9b", 0.0161, 0.7322, 0.565], ["Sb", "3a", 0, 0, 0.3475], ["O", "9b", 0.0484, 0.6738, 0.0962], ["O", "9b", 0.0573, 0.3538, 0.9325]], "relaxed_in": "r²SCAN", "starting_structure": "a calculated one from the Materials Project"}, "values": {"gap_slope_with_pressure_meV_per_GPa": 73.0, "gap_slope_with_log_volume_eV": -7.18, "least_direct_gap_slope_with_log_volume_eV": -6.44, "hydrostatic_bulk_modulus_GPa": 98.4}, "ground_state": {"method": "r²SCAN", "program": "dft", "energy_above_hull_meV_per_atom": 23, "band_gap_eV": 4.57, "band_gap_with_spin_orbit_eV": 4.57, "magnetic_order": "none"}, "notes_on_the_results": {"notes": ["With 2% less and more volume (steps of 0.02 in ln V), and the shape and atoms relaxed, the pressure changes by +2.06 and −1.88 GPa, which is a bulk modulus of 98.4 GPa. Each 1% of volume changes a by 0.35% and c by 0.30%.", "The r²SCAN gap changes by +145 meV when squeezed and by −142 meV when stretched, so dE/d ln V is −7.18 eV and dE/dP is 73.0 meV per GPa.", "The least direct gap changes by +130 meV when squeezed and by −127 meV when stretched, so its dE/d ln V is −6.44 eV and its dE/dP is 65.4 meV per GPa.", "The remaining notes are on the crystal's structure and ground state.", "Another structure of this formula, one from the Materials Project in space group P1, lies 17 meV per atom below the crystal."]}, "run_times": {"this_property": ["r²SCAN relaxation in a fixed cell, 5 runs (14 atoms, 7×7×7 k-mesh): from 9 s (1 step) to 14 s (4 steps) on 16 vCPUs (AMD EPYC), summing to 61 s.", "r²SCAN single point with band energies, 3 runs (14 atoms, bands at 54 k-points): from 15 s to 16 s (both of those: 4×4×4 k-mesh) on 4 vCPUs (AMD EPYC), summing to 47 s.", "Together these used 19 vCPU-minutes."]}}